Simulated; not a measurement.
{"series": "Loss of an alkene from OtBu in Ti(OtBu)Z3, in the gas", "what_changes": "the ligand Z, which stays", "about": "These values are gathered from the members' own records, and the series may have further members that aren't given here. A pair of members is compared in the methods that have both. The methods disagree on it if two put it in opposite orders, each by more than any stated margin, and it's otherwise too close to tell if one is within that margin. Signs are counted likewise. A percentage is null where the mean size is within the margin. Agreement between methods doesn't show that they're right.", "quantities": [{"quantity": "the reaction's enthalpy at 298 K, in kJ/mol", "methods_and_checks": ["Single points, in Gaussian bases, on PBE0-D3(BJ) structures, with shared vibrational and spin–orbit terms. CCSD(T) is in a triple-zeta basis, with MP2's correction to quadruple zeta. A member may never have been made. The check that follows covers only the members that are marked as within it. On 16 measured enthalpies of reductive elimination (of H2, CH4, SiH4 or a halogen, mostly from groups 13 and 14), ωB97M-V is off by a mean of 11 kJ/mol (3.7%), and passes the marks that were set beforehand."], "members": [{"member": "TiCl3(OtBu) (Z = Cl)", "ωB97M-V": 92.3, "PBE0-D3(BJ)": 99.8, "r²SCAN-D4": 96.4, "ωB97M(2)": 104.1, "CCSD(T)": 101.6}, {"member": "Ti(NMe2)3(OtBu) (Z = NMe2, dimethylamido)", "ωB97M-V": 75.0, "PBE0-D3(BJ)": 81.1, "r²SCAN-D4": 77.0, "ωB97M(2)": 80.7, "CCSD(T)": 79.1}, {"member": "Ti(OMe)3(OtBu) (Z = OMe, methoxo)", "ωB97M-V": 73.0, "PBE0-D3(BJ)": 79.3, "r²SCAN-D4": 76.8, "ωB97M(2)": 79.0, "CCSD(T)": 77.8}, {"member": "Ti(OtBu)4 (Z = OtBu, tert-butoxo)", "ωB97M-V": 76.8, "PBE0-D3(BJ)": 82.1, "r²SCAN-D4": 78.9, "ωB97M(2)": 81.8}], "agreement": {"margin": 4.0, "all methods": {"on_each_member's_sign": {"agree": 4, "disagree": 0}, "on_each_pair's_order": {"agree": 3, "disagree": 0, "too_close_to_tell": 3}}, "PBE0-D3(BJ) against ωB97M-V": {"on_each_member's_sign": {"agree": 4, "disagree": 0}, "on_each_pair's_order": {"agree": 3, "disagree": 0, "too_close_to_tell": 3}, "mean_difference": 6.3, "mean_absolute_difference_as_percent_of_the_mean_size": 7.9, "mean_absolute_difference_in_changes_between_members_as_percent_of_their_mean_size": 11.4}, "r²SCAN-D4 against ωB97M-V": {"on_each_member's_sign": {"agree": 4, "disagree": 0}, "on_each_pair's_order": {"agree": 3, "disagree": 0, "too_close_to_tell": 3}, "mean_difference": 3.0, "mean_absolute_difference_as_percent_of_the_mean_size": 3.8, "mean_absolute_difference_in_changes_between_members_as_percent_of_their_mean_size": 13.4}, "ωB97M(2) against ωB97M-V": {"on_each_member's_sign": {"agree": 4, "disagree": 0}, "on_each_pair's_order": {"agree": 3, "disagree": 0, "too_close_to_tell": 3}, "mean_difference": 7.12, "mean_absolute_difference_as_percent_of_the_mean_size": 9.0, "mean_absolute_difference_in_changes_between_members_as_percent_of_their_mean_size": 34.7}, "CCSD(T) against ωB97M-V": {"on_each_member's_sign": {"agree": 3, "disagree": 0}, "on_each_pair's_order": {"agree": 2, "disagree": 0, "too_close_to_tell": 1}, "mean_difference": 6.07, "mean_absolute_difference_as_percent_of_the_mean_size": 7.6, "mean_absolute_difference_in_changes_between_members_as_percent_of_their_mean_size": 26.9}}}, {"quantity": "the saddle point's enthalpy over the separate reactants at 298 K, in kJ/mol", "methods_and_checks": ["Single points, in Gaussian bases, on PBE0-D3(BJ) structures, with shared vibrational and spin–orbit terms. CCSD(T) is in a triple-zeta basis, with MP2's correction to quadruple zeta. A member may never have been made. The check that follows covers only the members that are marked as within it. A check on 9 measured activation energies (of β-hydride elimination from alkyls of B, Al and Ga, and of the decay of SiH4, Si2H6 and GeH4) missed its marks, as only 5 gave a saddle in PBE0. With ωB97M-V added for such saddles, 9 of the same cases give one, and ωB97M-V is off by a mean of 10 kJ/mol (6.3%), and most on Si2H6, whose saddle lies under its products. Its changes between like molecules are 83% off, and too few are clear for a verdict."], "members": [{"member": "TiCl3(OtBu) (Z = Cl)", "ωB97M-V": 156.1, "PBE0-D3(BJ)": 163.1, "r²SCAN-D4": 154.1, "ωB97M(2)": 153.9, "CCSD(T)": 170.3}, {"member": "Ti(NMe2)3(OtBu) (Z = NMe2, dimethylamido)", "note": "PBE0-D3(BJ) gave no saddle here that could be followed down to both sides, so for this barrier the structures and vibrations of the saddle and the reactants are ωB97M-V's.", "ωB97M-V": 245.7, "PBE0-D3(BJ)": 240.8, "r²SCAN-D4": 224.5, "ωB97M(2)": 246.0, "CCSD(T)": 256.0}, {"member": "Ti(OMe)3(OtBu) (Z = OMe, methoxo)", "ωB97M-V": 221.9, "PBE0-D3(BJ)": 219.9, "r²SCAN-D4": 204.2, "ωB97M(2)": 219.8, "CCSD(T)": 230.0}, {"member": "Ti(OtBu)4 (Z = OtBu, tert-butoxo)", "ωB97M-V": 221.8, "PBE0-D3(BJ)": 221.3, "r²SCAN-D4": 203.7, "ωB97M(2)": 220.2}], "agreement": {"margin": 4.0, "all methods": {"on_each_member's_sign": {"agree": 4, "disagree": 0}, "on_each_pair's_order": {"agree": 5, "disagree": 0, "too_close_to_tell": 1}}, "PBE0-D3(BJ) against ωB97M-V": {"on_each_member's_sign": {"agree": 4, "disagree": 0}, "on_each_pair's_order": {"agree": 5, "disagree": 0, "too_close_to_tell": 1}, "mean_difference": -0.1, "mean_absolute_difference_as_percent_of_the_mean_size": 1.7, "mean_absolute_difference_in_changes_between_members_as_percent_of_their_mean_size": 13.8}, "r²SCAN-D4 against ωB97M-V": {"on_each_member's_sign": {"agree": 4, "disagree": 0}, "on_each_pair's_order": {"agree": 5, "disagree": 0, "too_close_to_tell": 1}, "mean_difference": -14.8, "mean_absolute_difference_as_percent_of_the_mean_size": 7.0, "mean_absolute_difference_in_changes_between_members_as_percent_of_their_mean_size": 21.6}, "ωB97M(2) against ωB97M-V": {"on_each_member's_sign": {"agree": 4, "disagree": 0}, "on_each_pair's_order": {"agree": 5, "disagree": 0, "too_close_to_tell": 1}, "mean_difference": -1.4, "mean_absolute_difference_as_percent_of_the_mean_size": 0.7, "mean_absolute_difference_in_changes_between_members_as_percent_of_their_mean_size": 3.0}, "CCSD(T) against ωB97M-V": {"on_each_member's_sign": {"agree": 3, "disagree": 0}, "on_each_pair's_order": {"agree": 3, "disagree": 0}, "mean_difference": 10.9, "mean_absolute_difference_as_percent_of_the_mean_size": 5.2, "mean_absolute_difference_in_changes_between_members_as_percent_of_their_mean_size": 6.8}}}]}